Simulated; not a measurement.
{"formula": "Ba2Pt4GaSb3", "space_group": "P-4m2", "property": "Bader charges", "method": {"name": "r²SCAN, with Bader's analysis of the density", "program": "our DFT code", "known_error": "In our tests on over 100 crystals, our DFT code's and VASP's mean charges of an element differed by 0.01 e in the median, and by about 0.3 e at most, in perchlorates, where our DFT code's match a calculation with all the electrons."}, "notes": ["Sites are numbered by element in the order of the structure's list, and are given only where an element's atoms differ by 0.05 e or more.", "A Bader charge is not an oxidation state: in a salt it's usually smaller, and in an alloy it also counts how the atoms share the space.", "Our own script averages the atoms' charges, and gives any maximum of the density on a bond between two like atoms of a non-metal or metalloid to those atoms.", "Electrons between the atoms, as in an electride, count as an atom's unless the density has a maximum there.", "The values leave out spin–orbit coupling."], "values": {"mean_charges_e": {"Ba": 1.3, "Pt": -1.02, "Ga": 0.47, "Sb": 0.33}, "charges_of_unlike_sites_e": {"Pt1": -0.84, "Pt2": -0.85, "Pt3": -1.19}, "mean_basin_volumes_Å3": {"Ba": 24.9, "Pt": 25.3, "Ga": 16.4, "Sb": 22.5}}, "structure": {"cell": {"a": 4.706, "c": 10.607}, "sites": [["Ba", "2g", 0, 0.5, 0.2508], ["Pt", "1a", 0, 0, 0], ["Pt", "1b", 0.5, 0.5, 0], ["Pt", "2g", 0, 0.5, 0.6152], ["Ga", "1c", 0.5, 0.5, 0.5], ["Sb", "1d", 0, 0, 0.5], ["Sb", "2g", 0, 0.5, 0.8741]], "relaxed_in": "r²SCAN", "starting_structure": "a calculated one from the Alexandria database"}, "ground_state": {"method": "r²SCAN", "program": "our DFT code", "energy_above_hull_meV_per_atom": 25, "magnetic_order": "none"}, "run_times": {"this_property": ["Our DFT code, r²SCAN single point with Bader charges (10 atoms, 384 k-points): 49 s on 4 vCPUs (AMD EPYC)."]}}